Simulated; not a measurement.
{"formula": "ScNi2Sn3", "space_group": "I4/mmm", "property": "orbital make-up of the electronic states", "method": {"name": "r²SCAN, with Löwdin's projections of the states", "program": "our DFT code", "known_error": "In our tests on 61 crystals, our DFT code and VASP agreed within 0.05 eV on a centre and 1 point on a share nine times in ten, but another choice of orbitals often changes a share by 10 to 60% of itself, and typically moves a centre by 0.1 eV, or by 0.3 for an early metal's d and 0.7 for a metal's p."}, "notes": ["Our DFT code projects the states on free atoms' orbitals, made orthogonal by Löwdin's method, and our own script averages over energy, so counts and shares are approximate.", "A shell's centre is the mean energy of the middle 80% of its filled states, over all its element's atoms, and its marks are the means around their 10% and 90% points. Its count includes its share of the bonds, so a formally empty shell has one too.", "Energies are from the Fermi level, and states are counted down to −12 eV, or −17 for Sc 3d, Sn 5s and Sn 5p. A shell may have gaps between its marks, so its centre is a mean and needn't be a level. Weight in a distant band can pull a mark far out, and the centre too.", "Densities of states are of both spins, and are converged to about 5%, except beside narrow peaks and in dips. Those at the Fermi level are averaged over about 0.1 eV, so beside a steep edge they take in its tail.", "The rest of the states lies in shells that aren't named, such as most elements' outer s, or in no orbital, as between the atoms. Most metals' empty p shells aren't projected on, so their neighbours' counts and shares take in part of that weight.", "The d shell of Sc is wide enough to take in part of the neighbours' states, so its weight in the filled states and at the Fermi level can be too high.", "These states are calculated without spin–orbit coupling, which would split Sn 5p.", "The remaining notes are on the crystal's structure and ground state.", "r²SCAN puts grey tin, the reference for Sn, about 0.1 eV per atom too far below white tin, the metal (against the real difference in Mehl et al., arXiv:2010.07168). So a metal's formation energy can be about 0.1 eV too high for each Sn atom, as our fit to measured intermetallics also finds, with a wide scatter. That changes its energy above the hull only where elemental Sn is a competing phase."], "structure": {"cell": {"a": 4.338, "c": 25.363}, "sites": [["Sc", "4e", 0, 0, 0.1657], ["Ni", "4d", 0, 0.5, 0.25], ["Ni", "4e", 0, 0, 0.3961], ["Sn", "4e", 0, 0, 0.3008], ["Sn", "8g", 0, 0.5, 0.0576]], "relaxed_in": "r²SCAN", "starting_structure": "a guess, made by putting other elements into a structure that a learned potential had relaxed, and scaling its cell"}, "values": {"filled_shells": {"Sc 3d": {"electrons_per_atom": 1.8, "centre_eV": -1.73, "lower_mark_eV": -5.5, "upper_mark_eV": -0.2}, "Ni 3d": {"electrons_per_atom": 9.0, "centre_eV": -2.01, "lower_mark_eV": -3.3, "upper_mark_eV": -0.9}, "Sn 5s": {"electrons_per_atom": 1.4, "centre_eV": -7.86, "lower_mark_eV": -10.2, "upper_mark_eV": -3.5}, "Sn 5p": {"electrons_per_atom": 2.9, "centre_eV": -3.32, "lower_mark_eV": -7.1, "upper_mark_eV": -0.9}}, "states_at_the_fermi_level_per_eV_per_atom": 0.49, "mean_states_per_eV_per_atom_in_ranges_from_the_fermi_level": {"−1.5 to 0 eV": 0.82, "−0.3 to 0 eV": 0.52, "0 to 0.3 eV": 0.46, "0 to 1.5 eV": 0.48}, "shares_at_the_fermi_level_percent": {"Ni 3d": 32, "Sc 3d": 29, "Sn 5p": 28, "Sn 5s": 4, "the rest": 7}, "states_at_the_fermi_level_per_eV_per_atom_of_its_element": {"Sc 3d": 0.85, "Ni 3d": 0.46, "Sn 5s": 0.043, "Sn 5p": 0.27}}, "ground_state": {"method": "r²SCAN", "program": "our DFT code", "energy_above_hull_meV_per_atom": 106, "magnetic_order": "none"}, "notes_on_the_results": {"notes": ["Within 1.5 eV of the Fermi level the density of states, per eV and atom and averaged over about 0.1 eV, is highest (2.24) at the lower end of that range. Within 1.5 eV of the Fermi level it is lowest (0.33) at +0.60 eV."]}, "run_times": {"this_property": ["Our DFT code, r²SCAN single point with density of states (12 atoms, 8×8×8 k-mesh, 15×15×15 k-mesh for the density of states): 48 s on 16 vCPUs (Intel Xeon)."]}}